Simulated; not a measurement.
{"formula": "BiCrO3", "space_group": "C2/c", "property": "effective masses", "method": {"name": "r²SCAN+U without spin–orbit coupling or phonons, as the bare bands' conductivity masses, averaged over each edge's carriers at 300 K", "program": "The DFT code and BoltzTraP2 26.3.1"}, "notes": ["A carrier's mass is the harmonic mean over directions.", "The distance to the next band is the least at one k-point, among the states within 0.1 eV of the edge.", "Spin–orbit coupling on its heavy atoms can change the masses markedly.", "The moments are held in their order, which a real crystal may have lost at 300 K. Another order, even of nearly the same energy, can halve or double a heavy mass.", "These masses can depend strongly on the U, and with the same U two codes differed by a quarter in one of our tests. Real carriers in such a crystal may hop as small polarons, which are left out.", "The remaining notes are on the crystal's structure and ground state.", "The measured crystal that matches it was made under high pressure, and may be only metastable at normal pressure.", "In our tests on oxides, the gap in r²SCAN with a U missed measured ones by 0.5 eV on average, and was about as often too wide as too narrow.", "With spin–orbit coupling a gap in r²SCAN+U is usually too narrow, so it needn't be nearer the real one than the gap without.", "r²SCAN+U can choose the wrong magnetic order, or give one to a crystal that really has none."], "caution": "Some of these results are doubtful; see the notes after them.", "values": {"electron_mass_mₑ": 0.4, "electron_masses_by_direction_mₑ": {"at 32° from a": 0.29, "along b": 0.42, "at 32° from the normal to the ab plane": 0.64}, "electron_density_of_states_mass_mₑ": 0.41, "effective_density_of_conduction_states_at_300_K_per_cm3": 6.7e+18, "distance_to_the_next_conduction_band_of_its_spin_eV": 0.44, "hole_mass_mₑ": 3.1, "hole_masses_by_direction_mₑ": {"at 33° from the normal to the ab plane": 2.1, "along b": 2.7, "at 33° from a": 8.0}, "hole_density_of_states_mass_mₑ": 3.9, "effective_density_of_valence_states_at_300_K_per_cm3": 1.9e+20, "distance_to_the_next_valence_band_of_its_spin_eV": 0.0}, "structure": {"cell": {"a": 9.49, "b": 5.506, "c": 9.626, "beta": 108.71}, "sites": [["Bi", "8f", 0.1333, 0.2098, 0.6308], ["Cr", "4c", 0.25, 0.25, 0], ["Cr", "4e", 0, 0.2391, 0.25], ["O", "8f", 0.0861, 0.1968, 0.0863], ["O", "8f", 0.1449, 0.0238, 0.8419], ["O", "8f", 0.1543, 0.4718, 0.3668]], "relaxed_in": "r²SCAN+U (U = 1 eV on Cr)", "starting_structure": "a measured one from the Crystallography Open Database"}, "ground_state": {"method": "r²SCAN+U", "program": "dft", "energy_above_hull_meV_per_atom": 20, "magnetic_order": "antiferromagnetic"}, "notes_on_the_results": {"notes": ["The magnetic cell is twice as large as the crystal's primitive cell. That folds the bands, so the next band can be the same one, brought from another wavevector.", "The remaining notes are on the crystal's structure and ground state.", "The ground state's band edges weren't searched for again with spin–orbit coupling, so its gap with that may be too wide."], "on_the_method": {"known_error": "We have no test on magnets or on bands as narrow as its holes', whose masses depend strongly on the functional and the U, and whose real carriers often hop as small polarons."}}, "run_times": {"this_property": ["r²SCAN+U single point with band energies, 7 runs (40 atoms, 96 k-points, spin-polarised): from 29 s (bands at 1 k-point) to 3.4 min (bands at 320 k-points) on 16 vCPUs (AMD EPYC), summing to 15 min.", "BoltzTraP2, band interpolation and Boltzmann transport (40 atoms, 16 bands, 676 irreducible k-points): 17 s on 4 vCPUs (AMD EPYC).", "Together these used 3.9 vCPU-hours."]}}